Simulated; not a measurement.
{"formula": "Ba3SrTa2O9", "space_group": "P6_3/m", "property": "spin–orbit splittings at the band edges", "method": {"name": "r²SCAN with spin–orbit coupling", "program": "dft", "known_error": "In our tests on 11 semiconductors with no atom heavier than tellurium, r²SCAN's split-off energies were typically 5% under the measured ones (in Carrier and Wei, arXiv:cond-mat/0403409), while its gaps are usually too narrow, and its spin splittings have had only one test against measurement (Sakano et al., arXiv:1205.3005)."}, "notes": ["The bands, and so the gap, were made self-consistent with spin–orbit coupling, with no atom moved.", "The crystal has an inversion, which with time reversal keeps every level twofold, so no band's spins are split.", "Coordinates of k are in the reciprocal axes of the conventional cell.", "The remaining notes are on the crystal's structure and ground state.", "In a wide-gap oxide of Ti, V, Nb, Ta, Mo or W, the gap in r²SCAN is typically 0 to 15% below the measured edge of absorption, by our tests."], "structure": {"cell": {"a": 6.084, "c": 15.465}, "sites": [["Ba", "2a", 0, 0, 0.25], ["Ba", "4f", "1/3", "2/3", 0.1194], ["Sr", "2b", 0, 0, 0], ["Ta", "4f", "1/3", "2/3", 0.6544], ["O", "6h", 0.4758, 0.0452, 0.25], ["O", "12i", 0.1147, 0.3551, 0.5986]], "relaxed_in": "r²SCAN", "starting_structure": "a measured one from the Crystallography Open Database"}, "values": {"r²SCAN_gap_without_the_coupling_eV": 4.67, "r²SCAN_gap_with_the_coupling_eV": 4.61, "valence_top_at": "near k = (0.17, 0.06, 0)", "conduction_bottom_at": "Γ", "valence_spin_splitting_meV": 0, "valence_spin_splitting_coefficient_α_eV_Å": 0, "conduction_spin_splitting_meV": 0, "conduction_spin_splitting_coefficient_α_eV_Å": 0}, "ground_state": {"method": "r²SCAN", "program": "dft", "energy_above_hull_meV_per_atom": 0, "magnetic_order": "none"}, "notes_on_the_results": {"notes": ["Without the coupling, neither edge is a threefold level that lies clear of the other bands, so no split-off energy is given."]}, "run_times": {"this_property": ["r²SCAN+SOC single point with band energies (30 atoms, 32 k-points, with a search for the band edges over many further k-points): 30 s on 16 vCPUs (AMD EPYC)."]}}